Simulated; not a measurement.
{"formula": "MnGa2Se4", "space_group": "I-4", "property": "phonon spectrum", "method": {"name": "harmonic phonons by finite displacements in r²SCAN", "program": "The DFT code for the forces and phonopy 4.13 for the interpolation, with our own scripts for the force constants and sums", "known_error": "In our tests of r²SCAN on magnetic insulators, mostly with a U, the highest optical frequency at Γ, without any longitudinal shift, was typically 1% from the measured one and at worst 35% (17 crystals), and the entropy, which lacks the spins' part, up to 22% too low (4)."}, "notes": ["The force constants are from frozen waves at 8 distinct wavevectors, on a superlattice that is at least 11 Å across.", "Its magnetic state has less symmetry than its space group, as has any distortion that comes with it, which can split modes, and where it makes two kinds of one named point, the softer is listed.", "The LO–TO splitting is from Born charges and ε∞ found by perturbation theory with PBEsol+U, on the crystal as relaxed in PBEsol+U, with a U of 3.9 eV on Mn, so the longitudinal modes and the highest frequency are less sure than the rest.", "The optical frequencies at Γ are without the shift of the longitudinal modes.", "The sums over the modes are given whether or not the crystal survives to each temperature, and leave out anharmonicity, thermal expansion and the spins' part.", "An instability between the calculated wavevectors could be missed, as could a weak one to a uniform strain.", "The Debye temperature is that of a Debye spectrum with the same mean frequency, and can lie far from the usual one, which rests on the sound waves.", "The dispersion's lines are in the reciprocal axes of the conventional cell, and run from Γ up to the wave that doubles the primitive cell. A point with * is interpolated, which is least sure for the lowest branches, and can make a real mode imaginary. At ζ = 0 the longitudinal modes have their shift for that direction. The moments make some equivalent directions unlike. Each line is only one of those, and its indices don't say which.", "Wavevectors q are in the reciprocal axes of the conventional cell.", "The remaining notes are on the crystal's structure and ground state.", "r²SCAN can choose the wrong magnetic order, or give one to a crystal that really has none."], "caution": "The crystal's structure or ground state is in some doubt; see the notes after the results.", "values": {"has_imaginary_modes": false, "highest_frequency_cm-1": 268, "optical_frequencies_at_gamma_cm-1": [76, 76, 92, 103, 103, 119, 132, 178, 201, 209, 209, 221, 224, 233, 233, 245, 245, 247], "highest_longitudinal_frequency_at_gamma_cm-1": 268, "frequencies_at_zone_boundary_cm-1": {"q = (1/2, 0, 1/2)": [43, 56, 68, 75, 82, 88, 92, 102, 117, 138, 159, 188, 208, 217, 218, 225, 238, 242, 249, 254, 264], "q = (1/2, 1/2, 0)": [46, 54, 58, 65, 66, 75, 90, 99, 122, 156, 181, 185, 210, 214, 222, 225, 237, 241, 245, 254, 258], "q = (0, 0, 1)": [60, 60, 70, 70, 75, 84, 84, 88, 102, 131, 175, 197, 209, 209, 221, 233, 233, 242, 259, 259, 265]}, "dispersion_cm-1": {"(ζ, 0, 0)": {"ζ = 0": [0, 0, 0, 76, 77, 92, 103, 104, 119, 132, 178, 201, 209, 213, 221, 224, 233, 241, 245, 247, 268], "ζ = 1/4*": [32, 37, 46, 71, 81, 86, 99, 103, 119, 132, 172, 195, 210, 217, 220, 221, 236, 243, 246, 249, 267], "ζ = 1/2*": [50, 56, 64, 72, 79, 92, 94, 100, 116, 137, 162, 185, 209, 217, 219, 227, 238, 244, 247, 252, 265], "ζ = 3/4*": [57, 63, 67, 73, 81, 84, 87, 92, 108, 136, 171, 182, 209, 218, 221, 232, 235, 244, 254, 256, 261], "ζ = 1": [60, 60, 70, 70, 75, 84, 84, 88, 102, 131, 175, 197, 209, 209, 221, 233, 233, 242, 259, 259, 265]}, "(ζ, ζ, 0)": {"ζ = 0": [0, 0, 0, 76, 77, 92, 103, 104, 119, 132, 178, 201, 209, 213, 221, 224, 233, 241, 245, 247, 268], "ζ = 1/8*": [22, 27, 36, 75, 77, 88, 100, 103, 120, 132, 175, 198, 211, 214, 220, 224, 234, 242, 246, 248, 267], "ζ = 1/4*": [39, 51, 59, 70, 74, 82, 92, 101, 120, 136, 174, 192, 212, 217, 219, 222, 235, 244, 245, 251, 263], "ζ = 3/8*": [47, 59, 60, 67, 70, 77, 85, 101, 121, 147, 180, 186, 211, 216, 220, 224, 236, 244, 245, 254, 259], "ζ = 1/2": [46, 54, 58, 65, 66, 75, 90, 99, 122, 156, 181, 185, 210, 214, 222, 225, 237, 241, 245, 254, 258]}, "(0, 0, ζ)": {"ζ = 0": [0, 0, 0, 76, 76, 93, 103, 103, 123, 132, 178, 201, 209, 209, 224, 233, 233, 237, 245, 245, 264], "ζ = 1/4*": [19, 19, 29, 76, 76, 90, 100, 100, 119, 134, 179, 197, 209, 209, 227, 233, 233, 236, 247, 247, 264], "ζ = 1/2*": [37, 37, 55, 76, 76, 85, 93, 93, 112, 135, 181, 191, 209, 209, 228, 233, 233, 238, 252, 252, 264], "ζ = 3/4*": [52, 52, 74, 74, 74, 81, 87, 87, 106, 133, 177, 194, 209, 209, 224, 233, 233, 241, 257, 257, 265], "ζ = 1": [60, 60, 70, 70, 75, 84, 84, 88, 102, 131, 175, 197, 209, 209, 221, 233, 233, 242, 259, 259, 265]}}, "density_of_states": {"bin_width_cm-1": 20, "percent_of_modes": [0, 1, 8, 14, 13, 5, 4, 2, 5, 5, 11, 13, 15, 3]}, "mean_frequency_cm-1": 158, "mean_frequency_by_element_cm-1": {"Mn": 161, "Ga": 175, "Se": 148}, "debye_temperature_of_the_mean_frequency_K": 303, "widest_gap_cm-1": 7, "branch_groups": [{"branches": 12, "range_cm-1": [0, 201], "kinetic_energy_percent": {"Se": 67, "Ga": 22, "Mn": 11}}, {"branches": 9, "range_cm-1": [208, 268], "kinetic_energy_percent": {"Se": 44, "Ga": 38, "Mn": 18}}], "zero_point_energy_meV_per_atom": 29.3, "vibrational_free_energy_meV_per_atom": {"50 K": 28, "100 K": 24, "200 K": 2, "298 K": -30, "600 K": -173, "1000 K": -421}, "vibrational_entropy_J_per_K_mol_atoms": {"50 K": 5.0, "100 K": 13.5, "200 K": 27.0, "298 K": 36.2, "600 K": 53.1, "1000 K": 65.7}, "isochoric_heat_capacity_J_per_K_mol_atoms": {"50 K": 8.5, "100 K": 16.3, "200 K": 22.0, "298 K": 23.5, "600 K": 24.6, "1000 K": 24.8}, "isochoric_specific_heat_at_298_K_J_per_g_K": 0.323, "mean_on_site_force_constant_N_per_m": {"Mn": 100, "Ga": 154, "Se": 126}, "rms_displacement_along_one_axis_at_298_K_Å": {"Mn": 0.118, "Ga": 0.106, "Se": 0.107}, "rms_displacement_along_one_axis_at_0_K_Å": {"Mn": 0.051, "Ga": 0.045, "Se": 0.044}, "rms_displacement_by_axis_at_298_K_Å": {"Mn": {"c": 0.127, "perpendicular to c": 0.113}, "Ga": {"c": 0.102, "perpendicular to c": 0.108}, "Se": {"c": 0.107, "perpendicular to c": 0.107}}}, "measured": ["Measured: highest zone-centre phonon 255.3 cm⁻¹ (single crystal, 295 K, polarised Raman)."], "structure": {"cell": {"a": 5.699, "c": 10.851}, "sites": [["Mn", "2a", 0, 0, 0], ["Ga", "2b", 0, 0, 0.5], ["Ga", "2c", 0, 0.5, 0.25], ["Se", "8g", 0.2345, 0.2468, 0.6335]], "relaxed_in": "r²SCAN", "starting_structure": "a measured one from the Crystallography Open Database"}, "ground_state": {"method": "r²SCAN", "program": "dft", "energy_above_hull_meV_per_atom": 0, "magnetic_order": "antiferromagnetic"}, "notes_on_the_results": {"notes": ["The zone's boundary is listed only where a wave doubles the cell. The softest mode there has 58% of its kinetic energy on Se, 30% on Ga and 12% on Mn.", "The forces are those of its calculated antiferromagnetic order at 0 K.", "The remaining notes are on the crystal's structure and ground state.", "Without a U, the gap in r²SCAN of a compound with moments on an open d shell can be several times too narrow."]}, "run_times": {"this_property": ["r²SCAN single point, 190 runs (spin-polarised): from 34 s (14 atoms, 96 k-points) to 3.5 min (28 atoms, 48 k-points) on 16 vCPUs (AMD EPYC), summing to 4.2 h.", "PBEsol+U single point (14 atoms, 32 k-points, spin-polarised): 38 s on 4 vCPUs (AMD EPYC).", "PBEsol+U single point (14 atoms, 126 k-points, spin-polarised): 30 s on 16 vCPUs (AMD EPYC).", "PBEsol+U relaxation (14 atoms, 32 k-points, spin-polarised, 6 steps): 22 s on 16 vCPUs (AMD EPYC).", "PBEsol+U single point with band energies, 2 runs (14 atoms, 126 k-points, spin-polarised): 39 s (bands at 30 k-points) and 50 s (bands at 115 k-points) on 16 vCPUs (AMD EPYC).", "PBEsol+U DFPT permittivity and Born charges with their ground state (14 atoms, 60 k-points, 480-point k-mesh for the field's response in a reduced basis, spin-polarised): 12 min on 32 vCPUs (Intel Xeon).", "phonopy, phonon spectrum and thermal properties from given force constants (7 atoms): 3 s on 4 vCPUs (AMD EPYC).", "phonopy, phonon density of states from given force constants (7 atoms): 2 s on 4 vCPUs (AMD EPYC).", "phonopy, phonon dispersion from given force constants (7 atoms): 2 s on 4 vCPUs (AMD EPYC).", "Together these used 74 vCPU-hours."]}}